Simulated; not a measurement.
{"formula": "Na6Po2O", "space_group": "P-3m1", "property": "effective masses", "method": {"name": "r²SCAN without spin–orbit coupling or phonons, as the bare bands' conductivity masses, averaged over each edge's carriers at 300 K", "program": "The DFT code and BoltzTraP2 26.3.1"}, "notes": ["A carrier's mass is the harmonic mean over directions.", "The distance to the next band is the least at one k-point, among the states within 0.1 eV of the edge.", "Spin–orbit coupling on its heavy atoms can change the masses markedly.", "The remaining notes are on the crystal's structure and ground state.", "Nearly all the compounds of Po from which the hull is built are copies of like elements' compounds, so a missing competing phase is likelier than usual.", "Without spin–orbit coupling, the gap in r²SCAN of a compound of Pb, Bi or Po can be far wider than the real one, as it is in PbTe and Bi₂Te₃.", "With spin–orbit coupling a gap in r²SCAN is usually too narrow, so it needn't be nearer the real one than the gap without."], "caution": "Some of these results are doubtful; see the notes after them.", "structure": {"cell": {"a": 6.908, "c": 5.37}, "sites": [["Na", "6i", 0.164, 0.836, 0.2152], ["Po", "2d", "1/3", "2/3", 0.7185], ["O", "1a", 0, 0, 0]], "relaxed_in": "r²SCAN", "starting_structure": "a guess, made by putting other elements into another crystal's structure, with its cell estimated from like compounds, by learned potentials and a fit to DFT's volumes"}, "values": {"electron_mass_mₑ": 0.17, "electron_density_of_states_mass_mₑ": 0.17, "effective_density_of_conduction_states_at_300_K_per_cm3": 1.7e+18, "conduction_bottom_at": "Γ", "distance_to_the_next_conduction_band_eV": 1.92, "hole_mass_mₑ": 1.2, "hole_masses_by_direction_mₑ": {"in the ab plane": 1.1, "along c": 1.2}, "hole_density_of_states_mass_mₑ": 1.7, "effective_density_of_valence_states_at_300_K_per_cm3": 5.5e+19, "valence_top_at": "K", "distance_to_the_next_valence_band_eV": 0.32}, "ground_state": {"method": "r²SCAN", "program": "dft", "energy_above_hull_meV_per_atom": 13, "magnetic_order": "none"}, "notes_on_the_results": {"notes": ["With spin–orbit coupling the valence top is at Γ, so the holes' masses may differ from these."], "on_the_method": {"known_error": "Spin–orbit coupling takes much of this crystal's gap, so these masses can be far off, which our tests don't cover."}}, "run_times": {"this_property": ["r²SCAN single point with band energies, 2 runs (9 atoms, 60 k-points): 16 s (bands at 41 k-points) and 17 s (bands at 37 k-points) on 4 vCPUs (Intel Xeon).", "r²SCAN single point with band energies, 4 runs (9 atoms, 60 k-points): from 15 s (bands at 202 k-points) to 28 s (bands at 320 k-points) on 16 vCPUs (Intel Xeon), summing to 84 s.", "BoltzTraP2, band interpolation and Boltzmann transport (9 atoms, 4 bands, 501 irreducible k-points): 16 s on 4 vCPUs (Intel Xeon).", "Together these used 26 vCPU-minutes."]}}